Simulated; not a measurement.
{"formula": "La8RuAg2", "space_group": "C2/m", "property": "optical response and colour of a metal", "method": {"name": "r²SCAN", "program": "dft", "known_error": "In our tests on 21 metals, its reflectance near 633 nm missed the measured one by 4 percentage points in the median, but by 19 to 28 in copper, TiN and AuAl₂, and in an earlier test by 38 in VN."}, "notes": ["The spectrum is that of independent particles, without local fields or spin–orbit coupling. The free electrons' damping isn't calculated, but taken as 0.1 eV. The transitions between bands are smeared by 0.1 eV, and their lifetimes, which would smooth peaks and dips, are left out.", "A reflectance is a flat surface's at normal incidence, and the colour is that of its mirror reflection in daylight. They and ε are means over polarisations. The film is free-standing and has that mean ε, and the sunlight is AM1.5G. The sphere is far smaller than the wavelength, and a value for a range is a mean over photon energy.", "r²SCAN misplaces the f levels of La, so the transitions from or to them are unreliable.", "The lowest plasmon is taken as the first energy at which ε₁ rises through zero with an ε₂ under 2, or under 5 if that zero is sharp. The strongest peak of energy loss can lie far higher. Over 8 eV ε₁ often grazes zero, so the plasmon can be many eV wide, and another zero could have counted. Its energy hasn't been tested against measurement."], "caution": "The crystal's structure or ground state is in some doubt; see the notes after the results.", "structure": {"cell": {"a": 18.663, "b": 5.025, "c": 7.402, "beta": 91.87}, "sites": [["La", "4i", 0.0889, 0, 0.4764], ["La", "4i", 0.143, 0, -0.0028], ["La", "4i", 0.2858, 0, 0.6684], ["La", "4i", 0.4913, 0, 0.2255], ["Ru", "2a", 0, 0, 0], ["Ag", "4i", 0.316, 0, 0.2545]], "relaxed_in": "r²SCAN", "starting_structure": "a calculated one from the Alexandria database"}, "values": {"unscreened_plasma_energy_of_free_electrons_eV": 2.42, "least_unscreened_plasma_energy_over_polarisations_eV": 2.03, "polarisation_of_plasmon_and_onset": "in the direction in which the crystal conducts best", "lowest_plasmon_eV": 10.48, "interband_onset_eV": null, "reflectance_percent": {"450 nm": 57, "550 nm": 62, "633 nm": 63, "650 nm": 63}, "permittivity_at_633_nm": {"ε1": -8.5, "ε2": 20}, "interband_ε2": {"0.5 eV": 99, "0.75 eV": 62, "1 eV": 48, "1.25 eV": 37, "1.5 eV": 28, "2 eV": 20, "3 eV": 9.8, "5 eV": 4.7}, "plasmonic_quality_−ε1/ε2_at_633_nm": 0.42, "colour_CIELAB": {"L*": 83, "a*": 0, "b*": 4, "C*": 4}, "sunlight_absorbed_by_an_opaque_piece_percent": 35, "daylight_through_a_10_nm_film_percent": 25, "width_of_hyperbolic_range_eV": 0.0, "absorption_of_a_small_sphere_in_water_um2_per_um3": {"400 to 700 nm": 19, "700 to 1350 nm": 4.4}, "mean_interband_ε2_from_800_to_2500_nm": 50}, "ground_state": {"method": "r²SCAN", "program": "dft", "energy_above_hull_meV_per_atom": 45, "magnetic_order": "none", "kind_of_order_is_decided_in_this_method": false}, "notes_on_the_results": {"notes": ["The free electrons' plasma energy is 2.42 eV (2.6 along b, 2.6 at 22° from c and 2.0 at 24° from a). The plasmon is given for light polarised in the direction in which the crystal conducts best. With the transitions between bands, the lowest plasmon lies at 10.48 eV, where that polarisation's ε₁ rises through zero and ε₂, with the free electrons' part, is 0.75.", "For light polarised in the direction in which the crystal conducts best, the ε₂ of the transitions between bands is already over 1 at 0.3 eV, the lowest energy that is looked at, so no onset is given. A clear window, in which it stays under 1 just above the plasmon, is looked for only where the plasmon lies under 5 eV.", "At 633 nm, depending on the polarisation, the reflectance runs from 62 to 66%, a contrast of 4 points.", "The absorption of a small sphere of it in water has no strong, clear peak between 0.5 and 5 eV, but rises to 115 μm² per μm³ by 5 eV. The sphere's plasmon needs ε₁ near −3.5 and a small ε₂.", "From 0.3 eV, the lowest energy that is looked at, to 0.45 eV, ε₁ is negative for one polarisation and positive for another. But to count as hyperbolic it has to be larger in size than ε₂ in both, and no such range is 0.05 eV wide. Within that stretch it comes nearest at 0.30 eV, where ε is −57 + 191i at 9° from c and 6.7 + 180i nearly perpendicular to the bc plane.", "The remaining notes are on the crystal's structure and ground state.", "The magnetic order is undecided, since the lowest states are too close to rank with confidence."]}, "run_times": {"this_property": ["r²SCAN single point with independent-particle optics (11 atoms, 200 k-points, 100-point k-mesh for the optics, 267 bands, k·p interpolation between the k-points): 77 s on 16 vCPUs (AMD EPYC)."]}}